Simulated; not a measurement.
{"formula": "LaIr2Si2N", "space_group": "I4/mmm", "property": "Mössbauer parameters", "of": {"nucleus": "193Ir"}, "method": {"name": "r²SCAN", "program": "dft", "known_error": "These runs use's own PAW data, which differ from the ground state's."}, "notes": ["Spin–orbit coupling is left out, which can move the gradients at and beside Ir. In our tests it moved some heavy elements' by next to nothing, and Bi's in Bi₂Se₃ by over half."], "structure": {"cell": {"a": 4.056, "c": 11.672}, "sites": [["La", "2a", 0, 0, 0], ["Ir", "4d", 0, 0.5, 0.25], ["Si", "4e", 0, 0, 0.3529], ["N", "2b", 0, 0, 0.5]], "relaxed_in": "r²SCAN", "starting_structure": "a calculated one, made by putting other elements into a structure from the Materials Project or the Crystallography Open Database and relaxing it with the learned potential PET-OMat"}, "values": {"sites": {"Ir": {"isomer_shift_mm_per_s": 0.03, "quadrupole_splitting_mm_per_s": 0.65, "Vzz_1e21_V_per_m2": 4.22, "asymmetry": 0, "Vzz_axis": "along c"}}}, "ground_state": {"method": "r²SCAN", "program": "dft", "energy_above_hull_meV_per_atom": 0, "magnetic_order": "none"}, "notes_on_the_results": {"notes": ["The parameters are for atoms at rest. Velocities are for the γ ray of 73 keV. The splitting has the sign of eQVzz, for the ground level's tabulated quadrupole moment Q of +751 mb (Stone, IAEA, INDC(NDS)-0833, 2021).", "At Ir, a coarser mesh of k-points changes the quadrupole splitting by 0.04 mm/s.", "By Löwdin's projections in the DFT code, Ir's d orbitals hold 8.12 electrons, and dxy + dx²−y² − (dxz + dyz)/2 − dz² is −0.18, with z along the axis of Vzz. These counts move charge from anions to cations, so they compare only between sites with like neighbours, and to about 0.03 electron. A positive imbalance makes Vzz more positive, but uneven p orbitals, which aren't counted, often outweigh it.", "The isomer shift is against Ir metal, from the density at the nucleus by a straight line that is fitted to the measured shifts of 7 sites. So few sites make the known error itself unsure, and five of them are complex ions, which we calculated in salts of our own choice."]}, "run_times": {"this_property": ["r²SCAN single point with electric field gradients (6 atoms, 4,000 k-points): 36 s on 4 vCPUs (Intel Xeon).", "r²SCAN single point with electric field gradients on a coarser k-mesh as a check (6 atoms, 1,944 k-points): 18 s on 4 vCPUs (Intel Xeon).", "r²SCAN single point (6 atoms, 864 k-points): 21 s on 4 vCPUs (AMD EPYC).", "Together these used 5.0 vCPU-minutes."]}}